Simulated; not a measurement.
{"formula": "Sr3Zr2O7", "space_group": "I4/mmm", "property": "orbital make-up of the electronic states", "method": {"name": "r²SCAN, with Löwdin's projections of the states", "program": "our DFT code", "known_error": "In our tests on 61 crystals, our DFT code and VASP agreed within 0.05 eV on a centre and 1 point on a share nine times in ten, but another choice of orbitals often changes a share by 10 to 60% of itself, and typically moves a centre by 0.1 eV, or by 0.3 for an early metal's d and 0.7 for a metal's p."}, "notes": ["Our DFT code projects the states on free atoms' orbitals, made orthogonal by Löwdin's method, and our own script averages over energy, so counts and shares are approximate.", "A shell's centre is the mean energy of the middle 80% of its filled states, over all its element's atoms, and its marks are the means around their 10% and 90% points. Its count includes its share of the bonds, so a formally empty shell has one too.", "What a shell has below the lowest energy that is counted, as in the 2s bands of N, O and F, is left out, so its count can be short.", "Energies are from the valence-band top, and states are counted down to −12 eV. A shell may have gaps between its marks, so its centre is a mean and needn't be a level. Weight in a distant band can pull a mark far out, and the centre too.", "The shares of the highest filled and the lowest empty state are means over any states that are degenerate with them. Those within 0.3 eV can differ, since a flatter band nearby can outweigh that state.", "The rest of the states lies in shells that aren't named, such as most elements' outer s, or in no orbital, as between the atoms. Most metals' empty p shells aren't projected on, so their neighbours' counts and shares take in part of that weight.", "The empty d shell of Sr is projected on for the shares, and not for the counts.", "The d shell of Sr is wide enough to take in part of the neighbours' states, so its weight in the filled states can be too high.", "The remaining notes are on the crystal's structure and ground state.", "The gap in r²SCAN is typically 20 to 30% too narrow, by our tests."], "values": {"filled_shells": {"Zr 4d": {"electrons_per_atom": 1.8, "centre_eV": -2.92, "lower_mark_eV": -3.9, "upper_mark_eV": -1.5}, "O 2p": {"electrons_per_atom": 5.1, "centre_eV": -1.68, "lower_mark_eV": -3.3, "upper_mark_eV": -0.4}}, "shares_within_0.3_eV_of_the_valence_band_top_percent": {"O 2p": 96, "Sr 4d": 2, "the rest": 2}, "shares_within_0.3_eV_of_the_conduction_band_bottom_percent": {"Zr 4d": 87, "Sr 4d": 11, "O 2p": 2, "the rest": 1}, "shares_of_the_highest_filled_state_percent": {"O 2p": 99, "the rest": 1}, "shares_of_the_lowest_empty_state_percent": {"Zr 4d": 87, "Sr 4d": 12}}, "structure": {"cell": {"a": 4.138, "c": 20.958}, "sites": [["Sr", "2a", 0, 0, 0], ["Sr", "4e", 0, 0, 0.1863], ["Zr", "4e", 0, 0, 0.3999], ["O", "2b", 0, 0, 0.5], ["O", "4e", 0, 0, 0.3007], ["O", "8g", 0, 0.5, 0.0982]], "relaxed_in": "r²SCAN", "starting_structure": "a calculated one from the Materials Project"}, "ground_state": {"method": "r²SCAN", "program": "our DFT code", "energy_above_hull_meV_per_atom": 37, "magnetic_order": "none"}, "notes_on_the_results": {"notes": ["The remaining notes are on the crystal's structure and ground state.", "Another structure of this formula, one built by analogy in space group Ccce, lies 21 meV per atom below the crystal."]}, "run_times": {"this_property": ["Our DFT code, r²SCAN single point with density of states, 2 runs (12 atoms, 6×6×6 k-mesh, 14×14×14 k-mesh for the density of states): 10 to 16 s each on 16 vCPUs (AMD EPYC).", "Of these, the runs added for the analysis of the shells (methods run: r²SCAN) used 4.3 vCPU-minutes.", "Of these, the runs added for the analysis of the band edges (methods run: r²SCAN) used 2.7 vCPU-minutes.", "A calculation may also rest on runs that weren't added for it."]}}